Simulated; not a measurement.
{"formula": "BeGeSb2", "space_group": "I-42d", "property": "Seebeck coefficient against doping and temperature", "of": {"carriers": "electrons"}, "method": {"name": "Boltzmann equation at a constant relaxation time, on HSE06's bands with spin–orbit coupling, as our own script fitted them to its levels and r²SCAN's", "program": "The DFT code and BoltzTraP2 26.3.1", "known_error": "In our tests on five undoped semimetals at 300 K, it had the wrong sign in two, and missed the measured coefficients by 8 to 79 μV/K, while it gave another, Fe₂VAl, a false gap of about 1 eV. In later tests with the DFT code on ScAs and WSi₂, whose bands overlap by over 1 eV, it had the right signs, and missed their small coefficients by up to 7 μV/K. In our tests on 16 doped crystals with gaps under 1 eV in r²SCAN, it missed 66 measured coefficients by 20 μV/K in the median, and nine in ten by under 70."}, "notes": ["BoltzTraP2 interpolated the bands from 243 k-points that symmetry leaves distinct, and misses further points near the edges by about 2 meV.", "The undoped values hang on the gap, and the coefficient above all on the assumption that electrons and holes have the same relaxation time. At 300 K they hold only for a perfect crystal, since a real one's defects can outnumber so few carriers.", "Each mass is that of one parabolic band with as many electrons and the same conductivity or Seebeck coefficient. Those are of the electrons alone, and count the undoped crystal's own among them.", "The values without an axis are for grains of all orientations side by side.", "While one sign of carrier conducts, the coefficient depends on how the relaxation time changes with energy, and not on its length. The second set of values has scattering in proportion to the density of states, which in doped crystals missed measurements by more, nearly always falling short, and sometimes had the wrong sign.", "Doping only moves the Fermi level in the static crystal's bands, which is crude at 10²¹ per cm³. Phonon drag and polarons are left out, and whether the crystal can be so doped or so heated isn't calculated.", "The remaining notes are on the crystal's structure and ground state.", "With spin–orbit coupling a gap in r²SCAN+rVV10 is usually too narrow, so it needn't be nearer the real one than the gap without."], "caution": "The crystal's structure or ground state is in some doubt; see the notes after the results.", "structure": {"cell": {"a": 5.845, "c": 11.744}, "sites": [["Be", "4a", 0, 0, 0], ["Ge", "4b", 0, 0, 0.5], ["Sb", "8d", 0.22, 0.25, 0.125]], "relaxed_in": "r²SCAN+rVV10", "starting_structure": "a calculated one from the Alexandria database"}, "values": {"net_doping_per_cm3": [1e+18, 1e+19, 1e+20, 1e+21], "seebeck_coefficient_microvolt_per_K": {"300 K": [-394, -206, -71, -35], "600 K": [-234, -296, -135, -70], "900 K": [-4, -236, -192, -102]}, "seebeck_coefficient_with_scattering_by_density_of_states_microvolt_per_K": {"300 K": [-339, -155, -37, -6], "600 K": [-153, -232, -76, -9], "900 K": [36, -153, -111, -17]}, "seebeck_coefficient_by_axis_microvolt_per_K": {"a": {"300 K": [-396, -207, -70, -34], "600 K": [-265, -296, -134, -67], "900 K": [-40, -252, -191, -99]}, "c": {"300 K": [-385, -202, -75, -39], "600 K": [-128, -296, -139, -78], "900 K": [100, -178, -198, -111]}}, "conductivity_over_relaxation_time_1e18_per_ohm_m_s": {"300 K": [0.088, 0.85, 7.7, 57], "600 K": [0.14, 0.8, 7.3, 57], "900 K": [0.69, 0.98, 6.9, 56]}, "conductivity_over_relaxation_time_by_axis_1e18_per_ohm_m_s": {"a": {"300 K": [0.11, 1.0, 9.3, 68], "600 K": [0.16, 0.97, 8.8, 67], "900 K": [0.77, 1.2, 8.3, 66]}, "c": {"300 K": [0.052, 0.49, 4.5, 36], "600 K": [0.09, 0.46, 4.3, 36], "900 K": [0.53, 0.63, 4.1, 36]}}, "undoped_seebeck_coefficient_microvolt_per_K": {"300 K": 60, "600 K": 45, "900 K": 37}, "undoped_seebeck_coefficient_with_scattering_by_density_of_states_microvolt_per_K": {"300 K": 222, "600 K": 90, "900 K": 66}, "undoped_seebeck_coefficient_by_axis_microvolt_per_K": {"a": {"300 K": -7, "600 K": -1, "900 K": 1}, "c": {"300 K": 248, "600 K": 173, "900 K": 137}}, "undoped_conductivity_over_relaxation_time_1e18_per_ohm_m_s": {"300 K": 0.0012, "600 K": 0.11, "900 K": 0.69}, "undoped_conductivity_over_relaxation_time_by_axis_1e18_per_ohm_m_s": {"a": {"300 K": 0.0013, "600 K": 0.13, "900 K": 0.76}, "c": {"300 K": 0.00091, "600 K": 0.09, "900 K": 0.55}}, "undoped_carriers_of_each_sign_per_cm3": {"300 K": 5900000000000000.0, "600 K": 6.4e+17, "900 K": 4.2e+18}, "fermi_level_above_the_conduction_band_bottom_eV": {"300 K": [-0.05, 0.01, 0.15, 0.48], "600 K": [-0.15, -0.04, 0.13, 0.47], "900 K": [-0.18, -0.11, 0.09, 0.45]}, "conductivity_mass_in_electron_masses": {"300 K": [0.32, 0.33, 0.37, 0.49], "600 K": [0.35, 0.36, 0.39, 0.5], "900 K": [0.38, 0.39, 0.41, 0.5]}, "seebeck_mass_in_electron_masses": {"300 K": [0.46, 0.47, 0.53, 1.2], "600 K": [0.51, 0.52, 0.57, 1.2], "900 K": [0.59, 0.59, 0.65, 1.2]}, "highest_power_factor_over_relaxation_time_1e10_W_per_m_K2_s": {"300 K": 6.9, "600 K": 28, "900 K": 58}, "doping_at_that_power_factor_per_cm3": {"300 K": 1e+21, "600 K": 1e+21, "900 K": 1e+21}, "seebeck_coefficient_at_that_power_factor_microvolt_per_K": {"300 K": -35, "600 K": -70, "900 K": -102}, "with_a_coefficient_of_at_least_100_microvolt_per_K": {"highest_power_factor_over_relaxation_time_1e10_W_per_m_K2_s": {"300 K": 4.3, "600 K": 14}, "doping_at_that_power_factor_per_cm3": {"300 K": 4e+19, "600 K": 2e+20}, "seebeck_coefficient_at_that_power_factor_microvolt_per_K": {"300 K": -122, "600 K": -100}}, "gap_of_these_bands_eV": 0.36}, "ground_state": {"method": "r²SCAN+rVV10", "program": "dft", "energy_above_hull_meV_per_atom": 15, "magnetic_order": "none"}, "notes_on_the_results": {"notes": ["The bands are r²SCAN's, corrected by a fit to HSE06's own levels at 53 k-points. Near the edges the fit misses a point that is left out of it by about 4 meV, on average.", "The bands have a gap of 0.36 eV, against a gap of 0.02 eV in r²SCAN with spin–orbit coupling. HSE06 was made self-consistent on a thin k-mesh, which can widen a narrow gap by about 0.05 eV.", "Within 0.3 eV of their bottom, the conduction bands have minima at a point near k = (0, 0, 0.89) (2 valleys). Here k is in the reciprocal axes of the conventional cell. Valleys with a barrier of under 15 meV between them count as one.", "The undoped crystal's own electrons and holes change the coefficient by 10 μV/K or more up to 10¹⁸ per cm³ at 600 K and up to 10¹⁹ at 900 K, and the second set's often at heavier doping and lower temperature too. Those values hang on the gap, and on giving electrons and holes the same relaxation time.", "The highest power factor is sought among the dopings of 10¹⁷ to 10²¹ per cm³ that give the coefficient the carriers' own sign, and leave the Fermi level within 0.5 eV of the gap. At 300, 600 and 900 K it is still rising at one of those limits. At 300 and 600 K its coefficient is under 100 μV/K in size, so the carriers' own conduction of heat would leave a poor thermoelectric.", "The remaining notes are on the crystal's structure and ground state.", "In r²SCAN+rVV10, a gap as narrow as this crystal's is often half the real one, or less."]}, "run_times": {"this_property": ["r²SCAN single point, 2 runs (8 atoms): 8 s (75 k-points) and 10 s (200 k-points) on 4 vCPUs (AMD EPYC).", "r²SCAN single point with band energies, 3 runs (8 atoms, 147 k-points): from 7 s (bands at 6 k-points) to 15 s (bands at 70 k-points) on 4 vCPUs (AMD EPYC), summing to 34 s.", "r²SCAN+SOC single point with band energies, 6 runs (8 atoms, 5×5×5 k-mesh): from 8 s (bands at 14 k-points) to 29 s (bands at 112 k-points) on 16 vCPUs (AMD EPYC), summing to 1.7 min.", "Gaussian-process model of a hybrid's correction to the bands, 3 runs: 2 s each on 4 vCPUs (AMD EPYC), summing to 6 s.", "HSE06+SOC single point with band energies, 2 runs (8 atoms, 16 k-points, light settings): 2.5 min (bands at 20 k-points) and 3.1 min (bands at 28 k-points) on 16 vCPUs (AMD EPYC).", "BoltzTraP2, band interpolation and Boltzmann transport (8 atoms, 14 bands, 243 irreducible k-points): 14 s on 4 vCPUs (AMD EPYC).", "BoltzTraP2, band interpolation and search for valleys (8 atoms, 14 bands, 243 irreducible k-points): 12 s on 4 vCPUs (AMD EPYC).", "Together these used 2.0 vCPU-hours."]}}